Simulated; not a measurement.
{"formula": "NiPd12In3", "space_group": "P4/mmm", "property": "Bader charges", "method": {"name": "r²SCAN, with Bader's analysis of the density", "program": "our DFT code", "known_error": "In our tests on over 100 crystals, our DFT code's and VASP's mean charges of an element differed by 0.01 e in the median, and by about 0.3 e at most, in perchlorates, where our DFT code's match a calculation with all the electrons."}, "notes": ["Sites are numbered by element in the order of the structure's list, and are given only where an element's atoms differ by 0.05 e or more.", "A Bader charge is not an oxidation state: in a salt it's usually smaller, and in an alloy it also counts how the atoms share the space.", "Our own script averages the atoms' charges, and gives any maximum of the density on a bond between two like atoms of a non-metal or metalloid to those atoms.", "Electrons between the atoms, as in an electride, count as an atom's unless the density has a maximum there.", "The remaining notes are on the crystal's structure and ground state.", "r²SCAN can give a metal moments that are too large, or that the real one lacks, and can choose the wrong order."], "caution": "The crystal's structure or ground state is in some doubt; see the notes after the results.", "values": {"mean_charges_e": {"Ni": 0.4, "Pd": -0.25, "In": 0.85}, "charges_of_unlike_sites_e": {"Pd1": -0.11, "Pd2": -0.3, "Pd3": -0.28, "Pd4": -0.21, "Pd5": -0.28}, "mean_basin_volumes_Å3": {"Ni": 11.3, "Pd": 16.1, "In": 14.5}}, "structure": {"cell": {"a": 3.976, "c": 15.688}, "sites": [["Ni", "1a", 0, 0, 0], ["Pd", "1c", 0.5, 0.5, 0], ["Pd", "1d", 0.5, 0.5, 0.5], ["Pd", "2h", 0.5, 0.5, 0.2423], ["Pd", "4i", 0, 0.5, 0.1155], ["Pd", "4i", 0, 0.5, 0.3713], ["In", "1b", 0, 0, 0.5], ["In", "2g", 0, 0, 0.2443]], "relaxed_in": "r²SCAN", "starting_structure": "a calculated one from the Alexandria database"}, "ground_state": {"method": "r²SCAN", "program": "our DFT code", "energy_above_hull_meV_per_atom": 45, "magnetic_order": "antiferromagnetic", "kind_of_order_is_decided_in_this_method": false}, "notes_on_the_results": {"notes": ["The remaining notes are on the crystal's structure and ground state.", "The magnetic order is undecided, since the lowest states are too close to rank with confidence.", "In its magnetic order, a distortion strains the crystal by up to 0.3% and shifts atoms by up to 0.01 Å, which is averaged out in the structure that is given."]}, "run_times": {"this_property": ["Our DFT code, r²SCAN single point with Bader charges (32 atoms, 486 k-points, spin-polarised): 33 min on 16 vCPUs (Intel Xeon)."]}}